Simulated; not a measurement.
{"formula": "Ba4Zr3O10", "space_group": "I4/mmm", "property": "point defect", "of": {"defect": "Al on Zr's site", "site": ["Zr", "4e", 0, 0, 0.1399]}, "method": {"name": "r²SCAN supercell at one k-point, searched from several starting structures in PBEsol, corrected for its size, and set against HSE06's band edges", "program": "VASP 6.6.1, with our DFT code for the band edges and the permittivity, and pydefect 0.10.1 for the correction", "known_error": "Twenty-four acceptors' levels were 0.26 eV from measured ones on average, and mostly too deep, and localised holes were up to 0.8 eV too deep; formation energies were 0.5 eV off for Schottky and Frenkel pairs, nearly all in halides, and a like calculation of neutral oxygen vacancies was 0.8 eV off."}, "notes": ["Charges from +1 to −1 were calculated, in a supercell of 85 atoms whose images lie 9.4 Å apart. There, at one mean-value k-point, away from Γ, VASP relaxed eleven defect structures with PBEsol, and then, with r²SCAN, the best at each charge that the defect held. A relaxation stops, often at its first step in the second functional, once it is predicted to gain under 4 meV more in the first or 8 meV in the second, and that gain is counted. One that runs out of steps may have up to 50 meV left. The size correction (after Kumagai and Oba) uses a static permittivity of 28 to 47 by axis. Of two sites it is on the one that is lowest at a charge of −1, by 0.03 eV in PBEsol. Its other charges were started only there, and on another site its levels may differ.", "The remaining notes are on the crystal's structure and ground state.", "The gap in r²SCAN is typically 20 to 30% too narrow, by our tests."], "caution": "Some of these results are doubtful; see the notes after them.", "structure": {"cell": {"a": 4.204, "c": 30.258}, "sites": [["Ba", "4e", 0, 0, 0.2963], ["Ba", "4e", 0, 0, 0.4311], ["Zr", "2a", 0, 0, 0], ["Zr", "4e", 0, 0, 0.1399], ["O", "4c", 0, 0.5, 0], ["O", "4e", 0, 0, 0.0695], ["O", "4e", 0, 0, 0.2089], ["O", "8g", 0, 0.5, 0.139]], "relaxed_in": "r²SCAN", "starting_structure": "a calculated one from the Alexandria database"}, "values": {"host_band_gap_eV": 4.69, "stable_charges": [0, -1], "further_charges_may_be_stable": true, "transition_levels": [{"charges": "0/-1", "above_valence_band_eV": 1.15, "below_conduction_band_eV": 3.53, "kind": "hole localised at the defect"}], "formation_energy_with_fermi_level_at_valence_band_top_eV": {"0": 1.45, "-1": 2.6}, "formation_energy_with_fermi_level_in_mid_gap_eV": 0.26, "growth_for_these_energies": {"favours_the_defect": "most", "chemical_potentials_from_elements_at_0_K_eV": {"Al": -7.17, "Zr": -10.08}, "in_equilibrium_with": ["O₂ gas at 1000 K and 1 bar", "solid Ba₃Zr₂O₇ from the Materials Project", "solid Ba₃Al₄O₉ (structure by analogy)"]}, "unpaired_electrons": {"0": 1, "-1": 0}, "capture_of_a_carrier": {"charge_before": 0, "captures": "electron", "zero_phonon_line_eV": 3.53, "relaxation_energy_eV": 1.01, "mean_phonon_energy_meV": 53, "huang_rhys_factor": 19.1, "classical_barrier_to_nonradiative_capture_eV": 1.57, "emission_peak_if_radiative_eV": 2.52, "emission_width_at_300_K_eV": 0.62}}, "ground_state": {"method": "r²SCAN", "program": "our DFT code", "energy_above_hull_meV_per_atom": 0, "magnetic_order": "none"}, "notes_on_the_results": {"notes": ["Aligned by the mean electrostatic potential, HSE06's valence-band top lies 0.72 eV below r²SCAN's, and its conduction-band bottom 0.28 eV above r²SCAN's, whose gap is 3.69 eV with the supercell's settings. Unless it is said below, a deep level stays put while those edges move, so its depth changes by that edge's shift.", "At the level (0/−1) the hole is localised on a single O (one with 1 Al and 5 Ba neighbours). Its energy is taken from the orbital that it empties, in the distorted cell with that orbital filled, since r²SCAN would spread it out, and moves with the valence-band top from r²SCAN to HSE06. It isn't known whether the defect can turn positive, since no starting structure put a second hole into the first one's distortion.", "At a charge of −1, it has 6 O at 1.98 to 2.03 Å, where Zr had 6 O at 2.09 to 2.13 Å. At a charge of 0 the defect has the localised hole. 70% of its orbital is on one O, with 19% in all on two more O nearby. The first O's bond to Al, of 1.98 Å, shortens by 0.03 Å, and its 5 bonds to Ba, of 2.76 to 2.87 Å, lengthen by between 0.09 and 0.21 Å.", "At a charge of 0 the defect can capture an electron from the conduction-band bottom, which frees 3.53 eV. The atoms then move, by 3.1 amu^½ Å in mass-weighted distance, and give 1.01 eV to phonons, so the emission peaks at 2.52 eV. Of that relaxation, 0.35 eV is the correction for the cell's size, mostly for the ions' polarisation beyond it. The motion and its forces are only those within the cell. By the forces that set off that motion, the phonons' mean energy is 53 meV, and so the Huang–Rhys factor is 19. That makes the band 0.55 eV wide at half its height in the cold, and 0.62 eV at 300 K. The two states' parabolas cross 1.6 eV up, which is the classical barrier to capture without light. Any error in HSE06's gap passes into these energies. Stiff modes rule the phonons' mean energy, so the Huang–Rhys factor is a lower bound. In our tests in GaN, this method's emission peaks were 0.15 to 0.9 eV too low.", "At a charge of +1, r²SCAN's own state would be stable. It is left out, since this method can't put a further hole's energy on the same footing as the trapped first one's, so the defect may well turn positive.", "These further numbers aren't settled. A state at a charge of +1 isn't counted, since this method can't put a further, loosely held hole on the same footing as the trapped first one. If it is counted, then by r²SCAN's own states, at +1, 0 and −1, without the trapped one, (+1/0) lies 0.84 eV above the valence-band top.", "By this method a hole also traps itself in the perfect crystal, by 0.51 eV, so no more than the rest of its depth binds it to the defect.", "O₂ is taken as no richer than at 1000 K and 1 bar, and all else is at 0 K. With the Fermi level less than 2.08 eV below the conduction-band bottom its energy is below zero, so it would form until it had pushed the Fermi level back.", "Only the nearest neighbours are listed, so longer bonds may be left out. HSE06 often makes so wide a gap too narrow, by a few tenths of an eV or, in the widest, by over 2 eV, so levels may lie further from one edge or both than is given, and one just inside the true gap may be missed. The edges' error also passes into the formation energies of charged states, and of those with a shallow or localised carrier."]}, "run_times": {"this_property": ["Our DFT code, r²SCAN single point (17 atoms, 49 k-points): 16 s on 4 vCPUs (Intel Xeon Platinum 8124M).", "Our DFT code, HSE06 single point with band energies (17 atoms, 25 k-points, bands at 3 k-points): 31 s on 16 vCPUs (AMD EPYC).", "Our DFT code, r²SCAN single point with band energies (17 atoms, 81 k-points, bands at 4 k-points): 5 s on 16 vCPUs (AMD EPYC).", "Our DFT code, r²SCAN DFPT Γ-point phonons, permittivity and Born charges with their ground state (17 atoms, 49 k-points, further k-points of its own for the field's response): 30 s on 16 vCPUs (AMD EPYC).", "pydefect, finite-size charge corrections, 19 runs: 2 to 4 s each on 4 vCPUs (AMD EPYC), summing to 56 s.", "Its runs, timed or not, include those on the perfect crystal, and any on an element, but not those behind its hull of competing phases."]}}